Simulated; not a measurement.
{"formula": "HfV2O7", "space_group": "Pa-3", "property": "point defect", "of": {"defect": "Mo on V's site"}, "method": {"name": "HSE06 supercell at one k-point, with the atoms held where r²SCAN left them after a search in PBEsol, and corrected for its size", "program": "VASP 6.6.1, with our DFT code for the band gap and the permittivities, and pydefect 0.10.1 for the correction", "known_error": "Twenty donors' levels were 0.13 eV from measured ones on average, but the eight deeper than 0.1 eV were 0.3 off and the worst 1.2."}, "notes": ["Charges from +1 to −1 were calculated, in a supercell of 80 atoms whose images lie 12.6 Å apart. There, at one mean-value k-point, away from Γ, VASP relaxed ten defect structures with PBEsol, and then, with r²SCAN, the best at each charge that the defect held. A relaxation stops, often at its first step in the second functional, once it is predicted to gain under 4 meV more in the first or 8 meV in the second, and that gain is counted. One that runs out of steps may have up to 50 meV left. The size correction (after Kumagai and Oba) uses a static permittivity of 14.4.", "Only the nearest neighbours are listed, so longer bonds may be left out.", "In such a compound of V, HSE06's gap may be too wide as well as too narrow, and the levels' depths err with it.", "The remaining notes are on the crystal's structure and ground state.", "In our tests on thirteen oxides of pentavalent V, the gap in r²SCAN was from 13% narrower than the measured one to 30% wider, and more often wider."], "caution": "Some of these results are doubtful; see the notes after them.", "values": {"host_band_gap_eV": 4.14, "stable_charges": [1, 0], "further_charges_may_be_stable": true, "transition_levels": [{"charges": "+1/0", "above_valence_band_eV": 3.46, "below_conduction_band_eV": 0.68}]}, "structure": {"cell": {"a": 8.874}, "sites": [["Hf", "4a", 0, 0, 0], ["V", "8c", 0.3854, 0.3854, 0.3854], ["O", "4b", 0.5, 0.5, 0.5], ["O", "24d", 0.0634, 0.7039, 0.4078]], "relaxed_in": "r²SCAN", "starting_structure": "a calculated one from the Materials Project"}, "ground_state": {"method": "r²SCAN", "program": "our DFT code", "energy_above_hull_meV_per_atom": 0, "magnetic_order": "none"}, "notes_on_the_results": {"notes": ["VASP then ran HSE06 on two of the defect's structures and on the perfect cell, with the atoms held. Those are the states that were stable in r²SCAN or might become so, with any other spin that lay lowest in PBEsol but that neither of the two could hold, and the hybrid hasn't tested any other charge. The valence-band top is the perfect cell's highest level, moved by r²SCAN's step from its k-point to the true top, and the gap of 4.1 eV is HSE06's by our DFT code. These values leave out spin–orbit coupling, which hardly changes the ground state's gap.", "As the Fermi level rises through the gap, the defect's charge goes from +1 to 0. (+1/0) lies 3.46 eV above the valence-band top and 0.68 eV below the conduction-band bottom. No negative state was found to be stable in the gap (but no starting structure put a second electron into the first one's distortion).", "Counting from the valence-band top, the study from r²SCAN's energies, in the same gap, has (+1/0) at 3.41 eV. That study's energy at a charge of 0 isn't plain r²SCAN's, whose self-interaction tends to spread a carrier. The trapped electron's energy is taken from its orbital, as calculated in the same structure without that carrier.", "At a charge of +1, it has 4 O at 1.74 to 1.80 Å, where V had 4 O at 1.68 to 1.76 Å. At a charge of 0, with one unpaired electron and 77% of the atoms' spin on one V, it has 4 O at 1.76 Å, where V had 4 O at 1.68 to 1.76 Å.", "At a charge of 0, HSE06 leaves a force of 1.3 eV/Å, net of any in the perfect cell, on an atom, so that state might gain up to some tenths of an eV by relaxing. With self-interaction taken out, the study in r²SCAN traps an electron 0.73 eV from the conduction-band bottom, at a charge of 0. Methods can differ by half an eV or more on such a carrier, even on one structure.", "Where Mo has a partly filled d or f shell, its levels are less sure, since its structures and spins come from semilocal functionals, and a hybrid too can misplace such a shell. At a charge of −1 the extra electrons spread widely from each of the search's usual starting structures that settled in PBEsol, whose conduction band lies too low. So four distorted starting structures were relaxed again at a k-point where that band lies 0.12 eV higher. None gave a settled structure with those electrons localised in the gap. A DX centre isn't ruled out."]}, "run_times": {"this_property": ["Our DFT code, HSE06 single point with band energies (40 atoms, 3×3×3 k-mesh, bands at 1 k-point): 2.8 min on 32 vCPUs (AMD EPYC).", "Our DFT code, r²SCAN single point with band energies (40 atoms, 32 k-points, bands at 4 k-points): 17 s on 4 vCPUs (AMD EPYC 9R45).", "Our DFT code, r²SCAN DFPT Γ-point phonons, permittivity and Born charges with their ground state (40 atoms, 3×3×3 k-mesh, further k-points of its own for the field's response): 12 min on 4 vCPUs (Intel Xeon Platinum 8259CL).", "pydefect, finite-size charge corrections, 16 runs: 2 to 3 s each on 4 vCPUs (AMD EPYC), summing to 38 s.", "Its runs, timed or not, include those on the perfect crystal, and the semilocal search for the defect's structures."]}}